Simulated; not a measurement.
{"formula": "C8H24AsInSi2", "space_group": "P-1", "property": "effective masses", "method": {"name": "r²SCAN+rVV10 without spin–orbit coupling or phonons, as the bare bands' conductivity masses, averaged over each edge's carriers at 300 K", "program": "The DFT code and BoltzTraP2 26.3.1"}, "notes": ["A carrier's mass is the harmonic mean over directions.", "The distance to the next band is the least at one k-point, among the states within 0.1 eV of the edge.", "A density-of-states mass gives the effective density of states at 300 K, and can lie under the conductivity mass where a band isn't parabolic.", "Coordinates of k are in the reciprocal axes of the conventional cell.", "The remaining notes are on the crystal's structure and ground state.", "In a crystal of molecules, the gap in r²SCAN+rVV10 was typically 35 to 45% narrower than by G₀W₀ in our tests."], "caution": "Some of these results are doubtful; see the notes after them.", "values": {"electron_mass_mₑ": 0.55, "electron_masses_by_direction_mₑ": {"at 20° from [1−10]": 0.51, "at 17° from [101]": 0.53, "at 10° from [01−1]": 0.62}, "electron_density_of_states_mass_mₑ": 0.54, "effective_density_of_conduction_states_at_300_K_per_cm3": 9.8e+18, "conduction_bottom_at": "Γ", "distance_to_the_next_conduction_band_eV": 0.39, "hole_mass_mₑ": 22, "hole_masses_by_direction_mₑ": {"at 11° from [111]": 16, "at 18° from the normal to the ab plane": 22, "at 5° from [1−10]": 33}, "hole_density_of_states_mass_mₑ": 11, "effective_density_of_valence_states_at_300_K_per_cm3": 9.4e+20, "valence_top_at": "zone-boundary point k = (0, 0, 0.5)", "distance_to_the_next_valence_band_eV": 0.25}, "structure": {"cell": {"a": 9.16, "b": 9.203, "c": 9.591, "alpha": 78.12, "beta": 83.44, "gamma": 66.28}, "sites": [["In", "2i", 0.0507, 0.1658, 0.0694], ["Si", "2i", 0.192, 0.1189, 0.6454], ["Si", "2i", 0.252, 0.6816, 0.2535], ["C", "2i", 0.1214, 0.1545, 0.4607], ["C", "2i", 0.1296, 0.6136, 0.8698], ["C", "2i", 0.2289, 0.4842, 0.2917], ["C", "2i", 0.2566, 0.283, 0.6626], ["C", "2i", 0.3021, 0.122, 0.0773], ["C", "2i", 0.3195, 0.7163, 0.4162], ["C", "2i", 0.364, 0.9201, 0.6852], ["C", "2i", 0.4019, 0.6834, 0.1042], ["As", "2i", 0.0083, 0.8889, 0.1813], ["H", "2i", 0.0235, 0.2721, 0.4357], ["H", "2i", 0.0807, 0.0627, 0.4452], ["H", "2i", 0.1993, 0.6385, 0.7747], ["H", "2i", 0.0687, 0.541, 0.847], ["H", "2i", 0.1479, 0.4783, 0.3835], ["H", "2i", 0.1594, 0.4018, 0.6441], ["H", "2i", 0.1816, 0.4643, 0.2011], ["H", "2i", 0.2184, 0.1538, 0.3823], ["H", "2i", 0.2359, 0.7156, 0.5069], ["H", "2i", 0.2113, 0.5428, 0.9555], ["H", "2i", 0.3003, 0.2652, 0.7687], ["H", "2i", 0.3149, 0.2356, 0.0742], ["H", "2i", 0.3535, 0.0402, 0.1749], ["H", "2i", 0.3322, 0.8318, 0.3967], ["H", "2i", 0.3316, 0.8197, 0.6792], ["H", "2i", 0.3442, 0.3844, 0.3154], ["H", "2i", 0.3531, 0.2847, 0.5845], ["H", "2i", 0.3695, 0.0685, -0.0133], ["H", "2i", 0.3668, 0.667, 0.0054], ["H", "2i", 0.407, 0.9013, 0.7918], ["H", "2i", 0.4199, 0.7962, 0.0831], ["H", "2i", 0.4359, 0.6218, 0.4462], ["H", "2i", 0.4636, 0.9157, 0.6088], ["H", "2i", 0.4831, 0.4146, 0.8669]], "relaxed_in": "r²SCAN+rVV10", "starting_structure": "a calculated one from the Materials Project"}, "ground_state": {"method": "r²SCAN+rVV10", "program": "dft", "energy_above_hull_meV_per_atom": 79, "magnetic_order": "none"}, "notes_on_the_results": {"on_the_method": {"known_error": "We have no test on crystals of molecules or on bands as narrow as its holes', whose masses depend strongly on the functional, and whose real carriers often hop as small polarons."}}, "run_times": {"this_property": ["r²SCAN+rVV10 single point with band energies, 6 runs (72 atoms, 18 k-points): from 10 s (bands at 1 k-point) to 68 s (bands at 320 k-points) on 16 vCPUs (Intel Xeon), summing to 3.9 min.", "BoltzTraP2, band interpolation and Boltzmann transport (72 atoms, 6 bands, 405 irreducible k-points): 7 s on 4 vCPUs (AMD EPYC).", "Together these used 62 vCPU-minutes."]}}